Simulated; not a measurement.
{"formula": "BaAgBiTe3", "space_group": "P2_1/m", "property": "infrared spectrum", "method": {"name": "r²SCAN+rVV10, from the harmonic vibrations at Γ and the Born charges, with the response to a field in r²SCAN", "program": "dft", "known_error": "In our tests of r²SCAN on 200 measured infrared and Raman lines of 41 crystals, half of the frequencies were within 1.6% and nine in ten within 7%, soft ones worst, but no intensity was compared with a measurement."}, "notes": ["By symmetry, the optical modes are 12Ag + 6Bg, seen in Raman spectra alone; and 5Au + 10Bu, seen in infrared spectra alone.", "Only a few kinds of bond are examined in naming a mode's motion, so it may also stretch others.", "The lines are at their harmonic, transverse frequencies. Stability away from Γ wasn't calculated. Intensities are areas, averaged over directions and for a mole of the formula as it's written. A relative one has the largest as 100, and is null where symmetry forbids the line. Brackets give the direction of the field that is absorbed. Only the main shares of the kinetic energy are given.", "The remaining notes are on the crystal's structure and ground state.", "The ground state's two gaps alone don't show whether spin–orbit coupling has inverted the bands.", "r²SCAN+rVV10 puts Cu's and Ag's filled d levels too high, so such a compound's gap is typically 0.6 to 1.1 eV too narrow, and can close.", "With spin–orbit coupling a gap in r²SCAN+rVV10 is usually too narrow, unless the bands are inverted, so it needn't be nearer the real one than the gap without."], "caution": "Some of these results are doubtful; see the notes after them.", "values": {"infrared_active_lines": 15, "strongest_line_cm-1": 90, "its_intensity_km_per_mol": 397, "total_intensity_km_per_mol": 1387, "highest_polar_longitudinal_frequency_cm-1": 144, "lines": [{"frequency_cm-1": 25, "symmetry": "Bu (⊥ b)", "relative_intensity": 0, "raman_active": false, "kinetic_energy": "Te 49%, Ag 33%"}, {"frequency_cm-1": 30, "symmetry": "Ag", "relative_intensity": null, "raman_active": true, "kinetic_energy": "Bi 41%, Te 31%, Ba 25%"}, {"frequency_cm-1": 36, "symmetry": "Bg", "relative_intensity": null, "raman_active": true, "kinetic_energy": "Bi 62%, Te 25%"}, {"frequency_cm-1": 40, "symmetry": "Au (∥ b)", "relative_intensity": 4, "raman_active": false, "kinetic_energy": "Ag 40%, Bi 32%, Te 27%"}, {"frequency_cm-1": 42, "symmetry": "Ag", "relative_intensity": null, "raman_active": true, "kinetic_energy": "Te 34%, Ba 30%, Bi 29%"}, {"frequency_cm-1": 52, "symmetry": "Bg", "relative_intensity": null, "raman_active": true, "kinetic_energy": "Te 38%, Ba 26%, Bi 21%"}, {"frequency_cm-1": 56, "symmetry": "Bu (⊥ b)", "relative_intensity": 0, "raman_active": false, "kinetic_energy": "Ag 37%, Te 30%, Bi 27%"}, {"frequency_cm-1": 58, "symmetry": "Au (∥ b)", "relative_intensity": 59, "raman_active": false, "kinetic_energy": "Bi 37%, Te 22%, Ba 21%"}, {"frequency_cm-1": 64, "symmetry": "Ag", "relative_intensity": null, "raman_active": true, "kinetic_energy": "Ag 51%, Te 26%, Bi 21%"}, {"frequency_cm-1": 69, "symmetry": "Bu (⊥ b)", "relative_intensity": 12, "raman_active": false, "kinetic_energy": "Ag 35%, Ba 29%, Bi 20%"}, {"frequency_cm-1": 73, "symmetry": "Bg", "relative_intensity": null, "raman_active": true, "kinetic_energy": "Te 48%, Ag 21%, Ba 19%"}, {"frequency_cm-1": 74, "symmetry": "Ag", "relative_intensity": null, "raman_active": true, "kinetic_energy": "Te 33%, Ag 31%, Ba 26%"}, {"frequency_cm-1": 83, "symmetry": "Ag", "relative_intensity": null, "raman_active": true, "kinetic_energy": "Ag 42%, Ba 35%, Te 23%"}, {"frequency_cm-1": 83, "symmetry": "Au (∥ b)", "relative_intensity": 28, "raman_active": false, "kinetic_energy": "Te 60%, Ag 21%", "motion": "stretches Ag–Te"}, {"frequency_cm-1": 84, "symmetry": "Bu (⊥ b)", "relative_intensity": 37, "raman_active": false, "kinetic_energy": "Ba 70%, Te 26%"}, {"frequency_cm-1": 88, "symmetry": "Ag", "relative_intensity": null, "raman_active": true, "kinetic_energy": "Te 38%, Ba 32%, Bi 16%"}, {"frequency_cm-1": 90, "symmetry": "Bu (⊥ b)", "relative_intensity": 100, "raman_active": false, "kinetic_energy": "Te 53%, Ba 26%, Bi 18%"}, {"frequency_cm-1": 93, "symmetry": "Bg", "relative_intensity": null, "raman_active": true, "kinetic_energy": "Te 49%, Ba 36%"}, {"frequency_cm-1": 93, "symmetry": "Ag", "relative_intensity": null, "raman_active": true, "kinetic_energy": "Te 60%, Ba 21%, Bi 17%"}, {"frequency_cm-1": 94, "symmetry": "Au (∥ b)", "relative_intensity": 60, "raman_active": false, "kinetic_energy": "Te 48%, Ba 46%"}, {"frequency_cm-1": 101, "symmetry": "Bu (⊥ b)", "relative_intensity": 3, "raman_active": false, "kinetic_energy": "Te 67%", "motion": "stretches Ag–Te"}, {"frequency_cm-1": 103, "symmetry": "Au (∥ b)", "relative_intensity": 4, "raman_active": false, "kinetic_energy": "Te 97%"}, {"frequency_cm-1": 105, "symmetry": "Ag", "relative_intensity": null, "raman_active": true, "kinetic_energy": "Te 61%, Ag 26%", "motion": "stretches Ag–Te"}, {"frequency_cm-1": 106, "symmetry": "Bg", "relative_intensity": null, "raman_active": true, "kinetic_energy": "Te 99%"}, {"frequency_cm-1": 109, "symmetry": "Ag", "relative_intensity": null, "raman_active": true, "kinetic_energy": "Te 79%"}, {"frequency_cm-1": 111, "symmetry": "Bu (⊥ b)", "relative_intensity": 1, "raman_active": false, "kinetic_energy": "Te 70%, Ag 19%", "motion": "stretches Ag–Te"}, {"frequency_cm-1": 117, "symmetry": "Ag", "relative_intensity": null, "raman_active": true, "kinetic_energy": "Te 67%, Ba 16%"}, {"frequency_cm-1": 117, "symmetry": "Bu (⊥ b)", "relative_intensity": 5, "raman_active": false, "kinetic_energy": "Te 95%"}, {"frequency_cm-1": 118, "symmetry": "Ag", "relative_intensity": null, "raman_active": true, "kinetic_energy": "Te 81%, Bi 18%"}, {"frequency_cm-1": 118, "symmetry": "Bg", "relative_intensity": null, "raman_active": true, "kinetic_energy": "Ag 52%, Te 41%", "motion": "stretches Ag–Te"}, {"frequency_cm-1": 120, "symmetry": "Bu (⊥ b)", "relative_intensity": 22, "raman_active": false, "kinetic_energy": "Te 63%, Bi 21%"}, {"frequency_cm-1": 126, "symmetry": "Bu (⊥ b)", "relative_intensity": 11, "raman_active": false, "kinetic_energy": "Te 39%, Bi 34%, Ag 21%", "motion": "stretches Ag–Te"}, {"frequency_cm-1": 126, "symmetry": "Ag", "relative_intensity": null, "raman_active": true, "kinetic_energy": "Te 65%, Bi 21%"}]}, "structure": {"cell": {"a": 9.26, "b": 4.551, "c": 10.009, "beta": 103.71}, "sites": [["Ag", "2e", 0.073, 0.25, 0.0804], ["Ba", "2e", 0.1878, 0.25, 0.7546], ["Bi", "2e", 0.6715, 0.25, 0.6504], ["Te", "2e", 0.1045, 0.25, 0.3783], ["Te", "2e", 0.559, 0.25, 0.3337], ["Te", "2e", 0.7554, 0.25, 0.9745]], "relaxed_in": "r²SCAN+rVV10", "starting_structure": "a calculated one from the Alexandria database"}, "ground_state": {"method": "r²SCAN+rVV10", "program": "dft", "energy_above_hull_meV_per_atom": 4, "magnetic_order": "none"}, "notes_on_the_results": {"notes": ["The Born charges, as means over directions and each element's atoms, are 0.91 for Ag, 3.17 for Ba, 5.14 for Bi and −3.08 for Te. A line's dipole needn't follow from the mean Born charges, since their principal values run from 0.39 to 1.23 for Ag, from 2.71 to 4.00 for Ba, from 2.62 to 6.99 for Bi and from −4.48 to −1.48 for Te.", "Spin–orbit coupling more than halves the gap in r²SCAN+rVV10, so these values, which leave it out, may be far off."]}, "run_times": {"this_property": ["r²SCAN+rVV10 finite-difference Γ-point phonons with their ground state (12 atoms, 60 k-points): 2.8 min on 16 vCPUs (AMD EPYC).", "r²SCAN DFPT permittivity and Born charges with their ground state (12 atoms, 60 k-points, 250-point k-mesh for the density and further k-points of its own for the field's response): 2.5 min on 16 vCPUs (AMD EPYC).", "Together these used 84 vCPU-minutes."]}}